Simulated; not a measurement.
{"formula": "Y4AgTeSe2", "space_group": "P2/m", "property": "relaxed structure and formation energy", "method": {"name": "r²SCAN+rVV10", "program": "dft"}, "notes": ["A learned potential took the relaxation's first steps, and DFT finished it. No distortion of lower symmetry was looked for, except any that an order of spins or orbitals brings, so the crystal may be unstable against one.", "The values with spin–orbit coupling rest on a further run, with no atom moved. All the others leave it out.", "The hull is built from a list of measured and predicted phases of these elements, in the same method. Most of those were relaxed by a learned potential and then loosely by DFT, which in a few left the potential's cell as it was.", "In our tests the cohesive energies of 22 transition metals missed by 0.4 eV per atom on average, and a compound carries its elements' errors in proportion.", "The states at the Fermi level are averaged over about 0.1 eV.", "A label such as Y1 counts that element's sites, in the structure's order.", "Our list of phases has no other structure of this formula, so none was compared."], "values": {"formation_energy_eV_per_atom": -1.454, "energy_above_hull_meV_per_atom": 66, "cohesive_energy_eV_per_atom": 5.01, "band_gap_eV": 0.0, "states_at_fermi_level_per_eV_per_atom": 0.56, "unenhanced_sommerfeld_coefficient_mJ_per_K2_per_mol_of_atoms": 1.33, "density_g_per_cm3": 6.08, "volume_Å3_per_atom": 25.56, "magnetic_order": "none", "formation_energy_with_spin_orbit_eV_per_atom": -1.452, "band_gap_with_spin_orbit_eV": 0.0, "states_at_fermi_level_with_spin_orbit_per_eV_per_atom": 0.57, "dimensions_of_bonding": 3, "is_polar": false, "nearest_neighbours_Å": {"Y–Se": 2.85, "Ag–Y": 2.95, "Y–Te": 3.03}, "neighbours": {"Ag": "6 Y (4 at 2.95 and 2 at 2.96 Å) [octahedron, angles 85 to 95°]", "Y1": "3 Se (2 at 2.85 and 1 at 2.94 Å), 1 Ag at 2.96 Å and 2 Te at 3.05 Å", "Y2": "3 Se (1 at 2.86 and 2 at 2.94 Å), 2 Ag at 2.95 Å and 1 Te at 3.03 Å [YSe₃Te, with angles of 87, 90 and 180°]", "Te": "6 Y (2 at 3.03 and 4 at 3.05 Å)", "Se1": "6 Y (4 at 2.85 and 2 at 2.86 Å)", "Se2": "6 Y at 2.94 Å"}, "shortest_distances_of_other_pairs_Å": {"Y–Y": 4.0}, "lowest_mixture_of_other_formulas": [{"formula": "Y2TeSe", "space_group": "P6_3/mmc", "share_of_atoms": 0.5, "formation_energy_eV_per_atom": -1.85, "structure_is_by_analogy": true}, {"formula": "Y2AgSe", "space_group": "Cmcm", "share_of_atoms": 0.5, "formation_energy_eV_per_atom": -1.191, "structure_is_from": "Alexandria"}], "energy_above_that_mixture_meV_per_atom": 66}, "structure": {"cell": {"a": 7.18, "b": 4.058, "c": 7.38, "beta": 108.03}, "sites": [["Ag", "1a", 0, 0, 0], ["Y", "2m", 0.2341, 0, 0.7328], ["Y", "2n", 0.2436, 0.5, 0.2576], ["Te", "1e", 0.5, 0.5, 0], ["Se", "1f", 0, 0.5, 0.5], ["Se", "1g", 0.5, 0, 0.5]], "relaxed_in": "r²SCAN+rVV10", "before_relaxation": {"source": "a calculated one from the Alexandria database", "space_group": "P2/m", "cell": {"a": 7.207, "b": 4.078, "c": 7.461, "beta": 107.79}, "sites": [["Ag", "1a", 0, 0, 0], ["Y", "2m", 0.235, 0, 0.7298], ["Y", "2n", 0.2477, 0.5, 0.2621], ["Te", "1e", 0.5, 0.5, 0], ["Se", "1f", 0, 0.5, 0.5], ["Se", "1g", 0.5, 0, 0.5]]}}, "notes_on_the_results": {"notes": ["Through its 2 Te and 3 Se, Y1 shares edges with 8 Y, and corners with 9 Y (Y–Se/Te–Y 89 to 180°). Through its 1 Te and 3 Se, Y2 shares edges with 5 Y, and corners with 10 Y (Y–Se/Te–Y 87 to 180°). That count leaves out Ag.", "The formation energy is relative to fcc Ag, hcp Y (ferromagnetic in r²SCAN+rVV10, unlike the real metal; the moments lower that metal by about 40 meV per Y atom), trigonal Te and trigonal Se.", "No lower state came from starting with parallel or opposed spins."], "on_the_method": {"known_error": "On compounds with a large volume per atom in our tests, it missed measured formation enthalpies by 0.06 eV per atom and volumes by 1.7% on average. Its competing phases and elements may have used any of our builds. Put on one zero, their energies agreed within 0.13 meV per atom in nine of ten, but about one magnetic run in fifty ended in another state."}}, "run_times": {"relaxation_and_ground_state": ["The learned potential PET-MAD, first guess at the structure, which DFT may not use (8 atoms): 15 s on 4 vCPUs (Intel Xeon).", "r²SCAN+rVV10 single point, 4 runs (8 atoms): from 13 s (168 k-points, light settings) to 17 s (48 k-points, spin-polarised) on 4 vCPUs (AMD EPYC), summing to 59 s.", "r²SCAN+rVV10 single point, 9 runs: from 8 s (8 atoms, 150 k-points, spin-polarised, light settings) to 22 s (16 atoms, 84 k-points, spin-polarised, light settings) on 16 vCPUs (AMD EPYC), summing to 1.8 min.", "r²SCAN+rVV10 relaxation, 2 runs (8 atoms): 13 s (200 k-points, 5 steps) and 14 s (420 k-points, 4 steps) on 16 vCPUs (AMD EPYC).", "r²SCAN+rVV10 single point with band energies (8 atoms, 240 k-points, bands at 324 k-points): 17 s on 16 vCPUs (AMD EPYC).", "r²SCAN+rVV10 single point with density of states (8 atoms, 96 k-points, 768-point k-mesh for the density of states): 9 s on 16 vCPUs (AMD EPYC).", "r²SCAN+rVV10+SOC single point with density of states (8 atoms, 96 k-points, 768-point k-mesh for the density of states): 30 s on 16 vCPUs (AMD EPYC).", "Together these used 56 vCPU-minutes."]}}